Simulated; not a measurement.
{"formula": "LaScSb", "space_group": "I4/mmm", "property": "surface energy and work function", "of": {"face": "(1 0 3)", "terminations": ["Sc, with Sb at 0.47 Å beneath it as cut", "Sb, with La at 1.18 Å beneath it as cut"]}, "method": {"name": "r²SCAN+rVV10 on a slab", "program": "dft", "known_error": "In our r²SCAN tests on four faces of Fe and Ni, work functions were 0.25 to 1.0 eV too low, and Fe's mean surface energy matched measurement; other magnets' are untested."}, "notes": ["The slab was started in the crystal's magnetic order, and no other was tried at the face.", "The surface stress is rough: in our test on one face of a metal, it went from 0.8 to 1.9 N/m with the mesh and the thickness.", "The moments are sizes, for each element's outermost atoms, however deep those lie. Each is within a sphere whose radius is about 0.4 of its atom's shortest bond, so a change in that bond at the face changes the value by that alone.", "The slab's two sides differ, so its energy and stress are their means, and any pair of numbers is in the order of the terminations.", "The slab is bare and stoichiometric. A learned potential (PET-OMat) chose its cut and starting positions, from which r²SCAN+rVV10 relaxed it, with its middle held. A reconstruction may have been missed, and no other thickness was tried.", "The values leave out spin–orbit coupling.", "The remaining notes are on the crystal's structure and ground state.", "r²SCAN+rVV10 can give a metal moments that are too large, or that the real one lacks, and can choose the wrong order."], "caution": "The crystal's structure or ground state is in some doubt; see the notes after the results.", "values": {"mean_surface_energy_J_per_m2": 1.19, "work_function_eV": [3.29, 3.74], "mean_tensile_surface_stress_averaged_over_directions_N_per_m": 1.0, "outer_atoms_move_out_from_slab_middle_A": [{"Sc": -0.07}, {"Sb": -0.12}], "moment_within_spheres_of_topmost_atoms_μB": [{"Sc": 0.59, "La": 0.32}, {"Sc": 0.3, "La": 0.27}], "their_moment_within_spheres_in_the_crystal_μB": [{"Sc": 0.66, "La": 0.33}, {"Sc": 0.66, "La": 0.33}]}, "structure": {"cell": {"a": 4.483, "c": 17.101}, "sites": [["La", "4e", 0, 0, 0.1767], ["Sc", "4c", 0, 0.5, 0], ["Sb", "4e", 0, 0, 0.3778]], "relaxed_in": "r²SCAN+rVV10", "starting_structure": "a calculated one from the Materials Project", "slab": {"atoms": 18, "thickness_A": 10.6, "surface_cell": {"a": 4.48, "b": 11.11, "gamma": 101.6}}}, "ground_state": {"method": "r²SCAN+rVV10", "program": "dft", "energy_above_hull_meV_per_atom": 0, "magnetic_order": "ferromagnetic"}, "notes_on_the_results": {"notes": ["The cut breaks 12.3 La–Sb (3.30 to 3.44 Å), 8.2 La–Sc (3.76 Å), 4.1 La–La (4.04 Å), 4.1 Sc–Sb (3.06 Å) and 4.1 Sc–Sc (3.17 Å) bonds per nm², for the two new faces together.", "Another cut of this face gives 1.2 J/m².", "The remaining notes are on the crystal's structure and ground state.", "Learned potentials relaxed some other structures of this formula and put them higher, and DFT didn't calculate them, so one may still be lower.", "Spin–orbit coupling takes the ground state's density of states at the Fermi level from 0.70 to 1.00 per eV per atom. So large a change may come from a sharp peak, and is then unreliable."]}, "run_times": {"this_property": ["The learned potential PET-OMat, first guess at the structure, which DFT may not use (6 atoms): 9 s on 4 vCPUs (Intel Xeon).", "The learned potential PET-OMat, screening and relaxations of candidate slabs, 3 runs (at most 96 atoms): from 29 s (1 face) to 2.7 min (12 faces) on 16 vCPUs, summing to 3.9 min.", "r²SCAN+rVV10 relaxation in a fixed cell, 6 runs (spin-polarised, cell with vacuum): from 42 s (12 atoms, 81 k-points, 5 steps) to 14 min (36 atoms, 18 k-points, 8 steps) on 16 vCPUs (AMD EPYC), summing to 42 min.", "r²SCAN+rVV10 single point, 9 runs (spin-polarised): from 29 s (12 atoms, 169 k-points, cell with vacuum) to 5.5 min (18 atoms, 78 k-points, cell with vacuum) on 16 vCPUs (AMD EPYC), summing to 21 min.", "r²SCAN+rVV10 single point, 2 runs (spin-polarised, cell with vacuum): 7.0 min (36 atoms, 52 k-points) and 9.2 min (18 atoms, 65 k-points) on 16 vCPUs (AMD EPYC).", "Together these used 22 vCPU-hours.", "These runs were for 6 cuts of its faces together."]}}